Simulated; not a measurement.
{"material": "amorphous Ge₀.₉Y₀.₁O₁.₉₅ on GaN", "family": "amorphous insulators on GaN and silicon carbide", "design": {"channel": "GaN", "host": "Ge", "guest": "Y", "share": 0.1, "nitrogen": 0}, "what": "one cell of amorphous Ge₀.₉Y₀.₁O₁.₉₅", "formula": "Y4Ge34O74", "method": "Quenched from the melt with the learned potential PET-MAD, which also gave the vibrations, and relaxed with its cell in r²SCAN (our DFT code). The gap with vibrations is from one snapshot, so its difference from the gap at rest is noisy. A gap is at Γ. It passes over one filled level for every 20 anions, and up to as many empty ones that are spread over fewer than ten atoms. The optical permittivity is from r²SCAN in VASP.", "check_against_measurements": {"summary": "Barriers for holes were compared with 18 photoemission values from three groups, mostly of simple oxides on GaN. A change of insulator within one group's values was 0.63 eV off, against 1.03 eV for predicting no change, but among the metal oxides alone it was hardly better than predicting no change. Barriers for electrons failed the same check (1.6 eV off, no better than no change), and oxynitrides, the interface's own dipole and the other properties are unchecked.", "properties": {"barrier for holes": {"bar": "missed, with an error in a change of 0.63 eV, where 0.5 was allowed and predicting no change gives 1.03", "least_change_taken_as_resolved": "0.65 eV"}}, "failed": {"barrier for electrons": "an error in a change of 1.63 eV, against a bar of 0.50 and 1.60 for predicting no change"}}, "known_limit": "Against 12 measured cases on GaN and SiC, ten of this method's conduction edges were within about 0.8 eV, as often high as low. MgO's was about 3 eV too low, and that of an oxide of Al and Ti 1.5 eV too high. So a change in the barrier for electrons between insulators was no better than predicting none.", "caveats": ["By our own rule, a cell is partly crystallised if its cations' strongest Bragg peak is over half a perfect crystal's. Glassy ones have 0.15 to 0.4 of it, and some lie between.", "The hybrid's gaps of these glasses can miss those of real films by about 2 eV either way. Silica's is 9.9 eV against a measured 8.9 (Afanas'ev and Stesmans, 2000), and MgO's barriers on GaN are 2.3 eV for holes and 0.1 for electrons, against a measured 1.2 and 2.8 (Supardan and colleagues, 2019)."], "quench_ps": 14.4, "partly_crystallised": false, "density_g_cm3": 3.814, "optical_permittivity_zz": 2.7, "gap_ev": {"r2scan": 3.531, "hse06": 4.708, "dielectric_dependent_pbe0": 6.731, "dielectric_dependent_pbe0_with_vibrations": 6.363}, "cations": {"Ge": {"anions_around": 4.118, "median_bond_angstrom": 1.757}, "Y": {"anions_around": 6.5, "median_bond_angstrom": 2.331}}, "largest_force_left_ev_angstrom": 0.039, "structure_from_learned_potential": {"lattice_angstrom": [[12.079, 0.0, 0.0], [0.0, 12.079, 0.0], [0.0, 0.0, 12.079]], "sites_fractional": [["Y", 0.0992, 0.022, 0.0662], ["Ge", 0.2954, 0.2134, 0.6709], ["O", 0.4212, 0.5778, 0.0192], ["Ge", 0.322, 0.884, 0.0105], ["O", 0.7787, 0.2957, 0.0759], ["O", 0.1777, 0.1124, 0.9303], ["O", 0.9968, 0.3136, 0.1569], ["Ge", 0.8675, 0.2254, 0.537], ["Y", 0.1139, 0.7613, 0.8857], ["O", 0.1781, 0.8935, 0.757], ["Ge", 0.8806, 0.8569, 0.9636], ["O", 0.7798, 0.9797, 0.2958], ["O", 0.5253, 0.4579, 0.4363], ["O", 0.3719, 0.1686, 0.2871], ["O", 0.1857, 0.1858, 0.1535], ["O", 0.2909, 0.0037, 0.1156], ["O", 0.9866, 0.0954, 0.2148], ["O", 0.5754, 0.5066, 0.6703], ["O", 0.4258, 0.8202, 0.0888], ["Ge", 0.2443, 0.6869, 0.3183], ["O", 0.6467, 0.1008, 0.1288], ["O", 0.6693, 0.1321, 0.9038], ["O", 0.3718, 0.2693, 0.5697], ["Ge", 0.114, 0.2802, 0.2374], ["O", 0.1095, 0.0004, 0.3795], ["Ge", 0.7358, 0.0215, 0.6229], ["O", 0.6311, 0.0013, 0.7327], ["O", 0.629, 0.8613, 0.1874], ["O", 0.7495, 0.4766, 0.2937], ["O", 0.0098, 0.3483, 0.8409], ["O", 0.5914, 0.0966, 0.3576], ["Ge", 0.8602, 0.6693, 0.7834], ["Y", 0.4657, 0.2374, 0.417], ["Ge", 0.0342, 0.4899, 0.8054], ["O", 0.3457, 0.4989, 0.5929], ["O", 0.6287, 0.6929, 0.037], ["Ge", 0.0118, 0.1017, 0.3589], ["Ge", 0.3185, 0.1221, 0.9227], ["O", 0.9867, 0.4702, 0.3381], ["Ge", 0.5508, 0.9894, 0.4504], ["Ge", 0.5636, 0.5613, 0.0417], ["O", 0.1817, 0.8587, 0.0304], ["O", 0.0516, 0.9428, 0.5852], ["O", 0.3993, 0.8502, 0.6826], ["O", 0.7916, 0.7812, 0.5436], ["O", 0.8203, 0.3406, 0.4653], ["Ge", 0.1188, 0.8698, 0.4431], ["O", 0.2484, 0.0726, 0.6463], ["O", 0.3169, 0.5242, 0.8216], ["Ge", 0.3804, 0.6338, 0.8925], ["Ge", 0.4936, 0.7331, 0.4055], ["O", 0.795, 0.9241, 0.8706], ["O", 0.1868, 0.2869, 0.7233], ["O", 0.3688, 0.9819, 0.903], ["Ge", 0.12, 0.0124, 0.6911], ["Ge", 0.7703, 0.8563, 0.2214], ["O", 0.7178, 0.6736, 0.764], ["Ge", 0.8909, 0.2151, 0.1538], ["Ge", 0.6705, 0.9898, 0.8746], ["O", 0.8573, 0.9573, 0.6545], ["Ge", 0.5667, 0.8202, 0.0645], ["O", 0.4974, 0.6754, 0.8161], ["O", 0.8284, 0.5784, 0.4754], ["O", 0.0089, 0.9124, 0.9423], ["O", 0.97, 0.2811, 0.6208], ["O", 0.1699, 0.613, 0.2126], ["O", 0.752, 0.1657, 0.6076], ["O", 0.1804, 0.8144, 0.3198], ["O", 0.4834, 0.8771, 0.3941], ["O", 0.1913, 0.5888, 0.4192], ["Ge", 0.4839, 0.5331, 0.558], ["Ge", 0.2519, 0.544, 0.6927], ["O", 0.215, 0.6868, 0.7029], ["O", 0.5779, 0.3049, 0.2958], ["O", 0.899, 0.532, 0.7672], ["O", 0.8244, 0.7495, 0.3005], ["O", 0.8672, 0.1106, 0.046], ["Ge", 0.1225, 0.5143, 0.3122], ["O", 0.1196, 0.4878, 0.6841], ["Ge", 0.2656, 0.8141, 0.6595], ["Ge", 0.0471, 0.2529, 0.7396], ["O", 0.4704, 0.6772, 0.5373], ["Ge", 0.7302, 0.1696, 0.0286], ["O", 0.8043, 0.2031, 0.2753], ["Ge", 0.7032, 0.1003, 0.263], ["O", 0.6713, 0.9506, 0.5164], ["O", 0.0885, 0.5856, 0.8943], ["O", 0.9092, 0.1075, 0.4616], ["O", 0.2398, 0.8399, 0.5214], ["Ge", 0.8533, 0.4621, 0.3938], ["O", 0.629, 0.6857, 0.3802], ["O", 0.3872, 0.1895, 0.0327], ["Ge", 0.327, 0.139, 0.1582], ["O", 0.6199, 0.5032, 0.9162], ["O", 0.8518, 0.8609, 0.1034], ["O", 0.9953, 0.794, 0.4669], ["O", 0.377, 0.1723, 0.793], ["Y", 0.4427, 0.0101, 0.711], ["O", 0.9521, 0.7577, 0.7093], ["O", 0.5792, 0.9107, 0.9502], ["Ge", 0.6088, 0.4414, 0.2972], ["O", 0.3042, 0.7554, 0.9079], ["O", 0.0783, 0.2306, 0.3695], ["Ge", 0.6067, 0.5835, 0.7918], ["O", 0.4736, 0.0717, 0.5388], ["O", 0.0332, 0.1081, 0.7553], ["O", 0.5631, 0.5081, 0.1753], ["Ge", 0.9217, 0.84, 0.588], ["O", 0.391, 0.6847, 0.3144], ["O", 0.1933, 0.3951, 0.2681], ["Ge", 0.7687, 0.7016, 0.4268], ["O", 0.8959, 0.7184, 0.9185]]}, "structure_after_r2scan": {"lattice_angstrom": [[12.137, -0.286, 0.55], [-0.286, 12.248, 0.402], [0.55, 0.402, 11.788]], "sites_fractional": [["Y", 0.0673, 0.0054, 0.0519], ["Ge", 0.2872, 0.2021, 0.6571], ["O", 0.4057, 0.576, 0.0466], ["Ge", 0.2946, 0.878, 0.0238], ["O", 0.8222, 0.2877, 0.0567], ["O", 0.1656, 0.1067, 0.9184], ["O", 0.0127, 0.3259, 0.1604], ["Ge", 0.8843, 0.2304, 0.5311], ["Y", 0.1059, 0.7406, 0.8991], ["O", 0.1719, 0.8821, 0.7625], ["Ge", 0.8694, 0.839, 0.948], ["O", 0.7763, 0.9647, 0.2907], ["O", 0.539, 0.4851, 0.4502], ["O", 0.3751, 0.1359, 0.2669], ["O", 0.2135, 0.2275, 0.1321], ["O", 0.2509, 0.005, 0.1097], ["O", 0.0105, 0.1021, 0.2182], ["O", 0.5671, 0.5063, 0.6872], ["O", 0.4014, 0.8357, 0.107], ["Ge", 0.2567, 0.7069, 0.3169], ["O", 0.6835, 0.0908, 0.1093], ["O", 0.7425, 0.121, 0.8806], ["O", 0.3602, 0.265, 0.5419], ["Ge", 0.1365, 0.3053, 0.2235], ["O", 0.1415, 0.0182, 0.3896], ["Ge", 0.7413, 0.0215, 0.6161], ["O", 0.634, 0.0057, 0.7372], ["O", 0.619, 0.8569, 0.1896], ["O", 0.7504, 0.4784, 0.2918], ["O", 0.9956, 0.3264, 0.8499], ["O", 0.5954, 0.0913, 0.3432], ["Ge", 0.8544, 0.6515, 0.7881], ["Y", 0.4524, 0.211, 0.3955], ["Ge", 0.0182, 0.4721, 0.8245], ["O", 0.3443, 0.4889, 0.6199], ["O", 0.5986, 0.7167, 0.0244], ["Ge", 0.0446, 0.1112, 0.3599], ["Ge", 0.3067, 0.1114, 0.9113], ["O", 0.9861, 0.5079, 0.309], ["Ge", 0.5548, 0.9888, 0.455], ["Ge", 0.5485, 0.5787, 0.0583], ["O", 0.1517, 0.8476, 0.0382], ["O", 0.0519, 0.9324, 0.5936], ["O", 0.396, 0.8527, 0.6765], ["O", 0.7914, 0.7814, 0.5407], ["O", 0.8473, 0.3438, 0.4507], ["Ge", 0.1308, 0.8798, 0.4422], ["O", 0.2341, 0.0668, 0.6396], ["O", 0.3005, 0.5219, 0.8542], ["Ge", 0.3672, 0.63, 0.9159], ["Ge", 0.4947, 0.7387, 0.417], ["O", 0.7621, 0.8802, 0.872], ["O", 0.1844, 0.2767, 0.7198], ["O", 0.3474, 0.9706, 0.9002], ["Ge", 0.1078, 0.0006, 0.702], ["Ge", 0.7599, 0.8481, 0.2151], ["O", 0.7171, 0.6627, 0.7624], ["Ge", 0.9189, 0.2164, 0.1519], ["Ge", 0.6795, 0.99, 0.8757], ["O", 0.8512, 0.9497, 0.6522], ["Ge", 0.5442, 0.8366, 0.0722], ["O", 0.486, 0.6716, 0.8226], ["O", 0.8196, 0.5769, 0.4739], ["O", 0.999, 0.8992, 0.9111], ["O", 0.974, 0.283, 0.6225], ["O", 0.1948, 0.6477, 0.2004], ["O", 0.7603, 0.164, 0.5986], ["O", 0.2009, 0.8341, 0.315], ["O", 0.482, 0.8801, 0.4087], ["O", 0.1843, 0.6002, 0.4127], ["Ge", 0.482, 0.5356, 0.5764], ["Ge", 0.2486, 0.5398, 0.7199], ["O", 0.2177, 0.6818, 0.7245], ["O", 0.5606, 0.3267, 0.3001], ["O", 0.8901, 0.5164, 0.7819], ["O", 0.8264, 0.746, 0.2876], ["O", 0.9139, 0.1113, 0.0427], ["Ge", 0.1284, 0.5402, 0.2955], ["O", 0.119, 0.4812, 0.7043], ["Ge", 0.2629, 0.8122, 0.6624], ["Ge", 0.0429, 0.2433, 0.7416], ["O", 0.4609, 0.6766, 0.554], ["Ge", 0.783, 0.1631, 0.0088], ["O", 0.8139, 0.1921, 0.269], ["Ge", 0.7171, 0.0876, 0.2512], ["O", 0.6723, 0.9537, 0.5173], ["O", 0.0652, 0.5649, 0.914], ["O", 0.9318, 0.1156, 0.4623], ["O", 0.2359, 0.8258, 0.5219], ["Ge", 0.8561, 0.4746, 0.3825], ["O", 0.6325, 0.7059, 0.3877], ["O", 0.3906, 0.1667, 0.0081], ["Ge", 0.3158, 0.1305, 0.1441], ["O", 0.6076, 0.5136, 0.9381], ["O", 0.8492, 0.8711, 0.09], ["O", 0.9971, 0.8141, 0.4524], ["O", 0.3715, 0.1618, 0.7723], ["Y", 0.4489, 0.0013, 0.7227], ["O", 0.945, 0.7451, 0.7017], ["O", 0.5625, 0.9467, 0.9649], ["Ge", 0.6056, 0.4579, 0.3125], ["O", 0.292, 0.747, 0.9326], ["O", 0.1101, 0.2414, 0.3615], ["Ge", 0.5953, 0.5839, 0.803], ["O", 0.4764, 0.0701, 0.5421], ["O", 0.0186, 0.0981, 0.7562], ["O", 0.5683, 0.545, 0.1983], ["Ge", 0.9192, 0.839, 0.5845], ["O", 0.401, 0.6959, 0.3222], ["O", 0.1999, 0.429, 0.247], ["Ge", 0.7704, 0.7034, 0.4282], ["O", 0.8831, 0.6998, 0.9244]]}, "run_times": ["r²SCAN and HSE06 on the channel's crystal in our DFT code (4 atoms): 11 s on 16 vCPUs (Intel Xeon).", "melt, quench and vibrations of the glass with PET-MAD, 6 runs (112 atoms): 849 to 1,936 s each on 4 vCPUs (AMD EPYC, Intel Xeon).", "r²SCAN relaxation of the glass in our DFT code, 6 runs (112 atoms): 132 to 622 s each on 16 vCPUs (AMD EPYC, Intel Xeon).", "levels of the glass in our DFT code, once with HSE06 and twice with dielectric-dependent PBE0, 6 runs (112 atoms): 370 to 989 s each on 16 vCPUs (AMD EPYC, Intel Xeon).", "melt and quench of the insulator on the channel with PET-MAD, 10 runs (295 atoms): 772 to 1,711 s each on 16 vCPUs (AMD EPYC, Intel Xeon).", "r²SCAN relaxation of the stack in our DFT code, 10 runs (385 atoms): 399 to 1,379 s each on 16 vCPUs (AMD EPYC, Intel Xeon)."]}